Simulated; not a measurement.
{"material": "amorphous Ta₈₃Ba₁₇ oxide", "family": "optical oxide films and glasses", "design": {"base": "Ta", "second": "Ba", "second_percent": 17, "third": null, "third_percent": 0, "fourth": null, "fourth_percent": 0}, "nominal_atomic_percent": {"Ba": 5.24, "O": 69.18, "Ta": 25.58}, "method": "One cell of this glass, which learned potentials quenched from the melt and DFT then relaxed. One cell's values scatter about the glass's. Springs kept the hot anions from pairing. So fast a quench leaves more disorder than a real glass has, and the composition may really crystallise or unmix. VASP then calculated the cells in r²SCAN+rVV10 at one k-point, without spin. A cell counts as relaxed if no force is over 0.15 eV/Å. A learned potential proposes how the ions follow a strain or a field, and directions in which it slides are pinned. That can leave one cell's modulus a fifth too high. The moduli are Voigt's averages, an upper bound. Neighbours are counted within 1.32 times the cation's usual distance to its three nearest anions, and their means are over the cations. The mean bond length averages each kind of bond's median. The formation energy is from the elements' crystals and molecules, whose runs had their own cutoff and k-meshes, with no correction. The electrons' responses are plain r²SCAN's. The spectrum is of independent electrons on a finer mesh, with the empty bands raised by HSE06's shift. Tauc's line is fitted where α is 30,000 to 200,000 per cm, and no gap is given where it ends well below the cells' lowest transitions. The index is at 633 nm, from ε∞ in a finite field, with that spectrum's dispersion.", "check_against_measurements": {"summary": "Against measurements on dense films and bulk glasses of oxides and oxynitrides, this method's mean error, and its root-mean-square error in a change, were: density 1% low and 5% (45 cases); Young's modulus 18% low and 21% (29 cases); index 1% high and 3% (34 cases); dielectric constant κ 3% low and 37% (76 cases); Tauc gap 13% low and 23% (31 cases, and 1 with no value). Over amorphous materials of all sorts, they were 1% high and 2% for 50 bond lengths, and 1% high and 13% for 53 coordination numbers. No formation energy or thermal conductivity was compared.", "properties": {"density": {"bar": "met", "least_change_taken_as_resolved": "12%"}, "Young's modulus": {"bar": "missed, with an error in a change of 21% (23% among films), against a bar of 11% and 64% for predicting no change", "least_change_taken_as_resolved": "26%"}, "refractive index": {"bar": "missed, with an error in a change of 4.1% among films, against a bar of 3.5% and 19% for predicting no change", "least_change_taken_as_resolved": "7%"}, "dielectric constant κ": {"bar": "missed, with an error in a change of 37% (45% among films), against a bar of 15% and 90% for predicting no change", "least_change_taken_as_resolved": "57%"}, "Tauc gap": {"bar": "missed, with an error in a change of 23%, against a bar of 9% and 39% for predicting no change", "least_change_taken_as_resolved": "26%"}, "mean bond length": {"bar": "missed, with an error in a change of 2.7% among films, against a bar of 2% and 22% for predicting no change", "least_change_taken_as_resolved": "4%"}, "mean coordination number": {"bar": "missed, with an error in a change of 13% (15% among films), against a bar of 10% and 69% for predicting no change", "least_change_taken_as_resolved": "17%"}}}, "atoms_in_the_cell": {"Ba": 5, "O": 70, "Ta": 26}, "density_g_per_cm3": 6.709, "youngs_modulus_gpa": 62.584, "mean_coordination": 5.677, "mean_bond_length_angstrom": 2.129, "formation_energy_ev_per_atom": -3.092, "static_dielectric_constant": 16.445, "refractive_index": 1.967, "tauc_gap_ev": 4.92, "bulk_modulus_gpa": 43.493, "shear_modulus_gpa": 24.831, "electronic_dielectric_constant": 3.728, "hse06_gap_between_levels_at_gamma_ev": 4.851, "failures": [], "structure_from_the_learned_potential": {"cubic_cell_side_angstrom": 11.758, "positions_angstrom": {"Ba": [[7.667, 0.429, 1.634], [3.715, 11.424, 1.668], [0.874, 6.908, 2.932], [10.194, 0.816, 9.413], [6.33, 1.353, 8.518]], "O": [[9.37, 9.129, 6.289], [7.442, 5.237, 2.938], [8.775, 7.955, 2.375], [0.861, 7.842, 10.277], [2.351, 2.7, 3.025], [6.471, 8.302, 10.126], [7.854, 7.319, 4.928], [7.019, 1.606, 5.763], [9.898, 8.005, 11.146], [5.406, 10.585, 9.07], [2.985, 5.008, 8.179], [3.875, 7.264, 9.724], [1.094, 0.781, 1.35], [7.822, 11.591, 10.237], [3.403, 1.483, 4.93], [0.789, 4.386, 1.797], [4.39, 3.142, 9.858], [3.714, 6.861, 6.036], [5.884, 5.148, 5.276], [10.11, 5.699, 2.145], [1.841, 7.575, 7.886], [9.136, 3.454, 0.251], [0.615, 10.707, 3.192], [1.786, 9.957, 0.332], [6.032, 1.912, 0.289], [5.721, 8.898, 4.891], [0.485, 4.175, 4.808], [7.883, 9.647, 0.34], [5.072, 4.354, 1.529], [5.612, 6.112, 7.935], [9.72, 0.202, 4.016], [4.664, 6.347, 3.225], [0.607, 8.485, 5.918], [10.013, 10.843, 1.351], [9.824, 2.116, 5.788], [11.037, 5.401, 11.39], [11.721, 10.071, 8.618], [5.013, 11.707, 6.471], [10.359, 2.938, 2.723], [5.583, 0.168, 3.452], [8.134, 2.758, 9.188], [5.572, 10.98, 0.131], [3.528, 0.972, 8.41], [7.686, 10.734, 5.101], [2.635, 10.357, 9.38], [5.62, 2.884, 3.865], [3.285, 4.43, 5.114], [4.206, 8.879, 7.558], [1.971, 5.144, 10.786], [11.45, 8.83, 1.446], [10.526, 7.769, 8.271], [1.961, 2.7, 6.83], [9.425, 4.735, 4.701], [0.441, 1.659, 4.576], [0.243, 5.628, 8.998], [10.598, 7.153, 4.326], [6.841, 8.614, 7.461], [6.679, 4.382, 10.904], [8.692, 0.123, 7.481], [9.023, 5.798, 9.598], [4.492, 9.071, 2.23], [10.448, 3.48, 9.592], [11.28, 11.013, 6.165], [3.226, 2.656, 0.404], [4.656, 3.307, 7.144], [1.506, 2.744, 9.397], [11.583, 10.972, 11.014], [2.704, 8.468, 4.34], [0.094, 2.875, 0.019], [2.543, 10.329, 6.583]], "Ta": [[5.753, 4.722, 3.305], [11.487, 11.72, 4.479], [1.12, 9.74, 10.19], [2.557, 8.401, 6.368], [5.442, 7.825, 8.656], [1.655, 2.64, 1.327], [3.917, 10.91, 7.82], [11.067, 9.172, 7.042], [2.125, 3.001, 4.982], [3.159, 2.834, 8.379], [0.224, 10.722, 1.192], [8.485, 4.089, 10.324], [0.364, 4.007, 10.173], [4.473, 8.135, 3.732], [6.639, 10.246, 10.65], [2.267, 6.345, 9.359], [10.611, 6.793, 9.857], [10.584, 3.326, 4.554], [5.254, 1.239, 4.857], [5.154, 3.397, 11.643], [10.679, 4.234, 1.209], [4.555, 5.173, 6.528], [8.561, 0.57, 5.759], [7.476, 8.949, 5.773], [9.498, 8.938, 1.001], [9.072, 6.465, 3.726]]}}, "structure_relaxed_by_dft": {"cubic_cell_side_angstrom": 11.724, "positions_angstrom": {"Ba": [[7.665, 0.398, 1.709], [3.725, 11.441, 1.578], [0.872, 6.813, 3.111], [10.215, 0.766, 9.276], [6.337, 1.273, 8.505]], "O": [[9.337, 9.096, 6.248], [7.408, 5.213, 2.936], [8.76, 7.925, 2.432], [0.823, 7.804, 10.229], [2.357, 2.693, 3.033], [6.505, 8.215, 10.138], [7.791, 7.281, 4.936], [7.007, 1.587, 5.731], [9.848, 7.989, 11.104], [5.34, 10.311, 9.051], [2.986, 5.034, 8.148], [3.8, 7.38, 9.668], [1.083, 0.772, 1.365], [7.857, 11.434, 10.112], [3.372, 1.47, 4.964], [0.809, 4.389, 1.8], [4.416, 3.157, 9.842], [3.59, 6.837, 5.929], [5.869, 5.189, 5.274], [10.112, 5.698, 2.185], [1.771, 7.604, 7.812], [9.137, 3.412, 0.284], [0.623, 10.667, 3.203], [1.782, 9.91, 0.321], [6.053, 1.909, 0.342], [5.703, 8.926, 4.821], [0.483, 4.204, 4.808], [7.843, 9.622, 0.432], [5.029, 4.345, 1.541], [5.515, 6.239, 7.874], [9.751, 0.255, 3.982], [4.626, 6.356, 3.193], [0.585, 8.484, 5.778], [10.001, 10.787, 1.363], [9.819, 2.084, 5.851], [10.982, 5.384, 11.35], [11.643, 10.005, 8.592], [5.015, 11.646, 6.459], [10.363, 2.927, 2.741], [5.524, 0.159, 3.437], [8.135, 2.661, 9.21], [5.588, 11.016, 0.073], [3.573, 0.985, 8.393], [7.718, 10.703, 4.962], [2.58, 10.375, 9.322], [5.58, 2.883, 3.885], [3.292, 4.427, 5.076], [4.145, 8.87, 7.411], [1.974, 5.176, 10.747], [11.422, 8.768, 1.489], [10.487, 7.697, 8.208], [1.953, 2.721, 6.848], [9.366, 4.669, 4.713], [0.456, 1.676, 4.633], [0.241, 5.594, 8.956], [10.526, 7.076, 4.449], [6.813, 8.663, 7.42], [6.715, 4.362, 10.902], [8.604, 0.041, 7.439], [8.981, 5.753, 9.535], [4.539, 9.08, 2.114], [10.448, 3.448, 9.56], [11.195, 10.991, 6.199], [3.245, 2.609, 0.405], [4.67, 3.337, 7.123], [1.55, 2.724, 9.412], [11.536, 10.926, 10.994], [2.726, 8.573, 4.257], [0.108, 2.882, 0.038], [2.469, 10.371, 6.546]], "Ta": [[5.709, 4.724, 3.325], [11.492, 11.683, 4.513], [1.088, 9.709, 10.152], [2.514, 8.419, 6.278], [5.411, 7.954, 8.651], [1.67, 2.626, 1.33], [3.861, 10.862, 7.78], [11.028, 9.092, 6.993], [2.118, 3.002, 4.99], [3.195, 2.849, 8.363], [0.241, 10.67, 1.219], [8.514, 4.03, 10.301], [0.4, 3.998, 10.149], [4.474, 8.17, 3.636], [6.672, 10.146, 10.656], [2.231, 6.39, 9.305], [10.554, 6.754, 9.825], [10.571, 3.291, 4.585], [5.226, 1.225, 4.858], [5.179, 3.392, 11.632], [10.662, 4.222, 1.235], [4.522, 5.216, 6.521], [8.552, 0.55, 5.725], [7.442, 8.944, 5.719], [9.489, 8.878, 1.036], [9.021, 6.404, 3.756]]}}, "run_times": ["melt and quench on the learned potential PET-MAD-S 1.6 (with VASP's single points, to correct its pressure), 6 runs (101 to 103 atoms): 9,296 to 19,247 s each on 4 vCPUs (AMD EPYC).", "r²SCAN+rVV10 relaxation in VASP, 6 runs (101 to 103 atoms): 757 to 4,687 s each on 16 vCPUs (AMD EPYC, Intel Xeon).", "r²SCAN response to a field in VASP, 4 runs (101 to 103 atoms): 2,161 to 4,337 s each on 16 vCPUs (AMD EPYC).", "r²SCAN+rVV10 force constants in VASP, 4 runs (101 to 103 atoms): 706 to 1,718 s each on 16 vCPUs (AMD EPYC, Intel Xeon).", "r²SCAN+rVV10 elastic constants in VASP, 5 runs (101 to 103 atoms): 1,154 to 2,256 s each on 16 vCPUs (AMD EPYC, Intel Xeon).", "HSE06 levels in VASP, 4 runs (101 to 103 atoms): 360 to 554 s each on 16 vCPUs (AMD EPYC, Intel Xeon).", "r²SCAN optical spectrum in VASP, 4 runs (101 to 103 atoms): 824 to 1,915 s each on 16 vCPUs (AMD EPYC, Intel Xeon).", "r²SCAN response to a field in VASP (again, by damped steps, as the Born charges had missed their sum rule) (101 atoms): 3,526 s on 16 vCPUs (AMD EPYC).", "r²SCAN+rVV10 elastic constants in VASP, with no result: 1,569 s on 16 vCPUs (Intel Xeon)."]}